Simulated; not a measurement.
{"formula": "Rb2WAs2O9", "space_group": "P-1", "property": "electric field gradients and quadrupole couplings", "method": {"name": "r²SCAN", "program": "dft", "known_error": "In our tests on 74 crystals, 83 quadrupole couplings of various elements lay typically 10% from the measured ones, and within 25% four times in five, though small ones can be far off."}, "notes": ["The gradients are for atoms at rest. Vzz is the tensor's principal value of largest size. A coupling is the size of eQVzz/h, for the isotope's tabulated quadrupole moment Q (Stone, IAEA, INDC(NDS)-0833, 2021). A site's number counts its element's sites in the structure's order.", "Spin–orbit coupling is left out, which can move the gradients at and beside W. In our tests it moved some heavy elements' by next to nothing, and Bi's in Bi₂Se₃ by over half.", "We haven't compared a gradient at W with measurement, so the known error doesn't cover it.", "The remaining notes are on the crystal's structure and ground state.", "In a wide-gap oxide of Ti, V, Nb, Ta, Mo or W, the gap in r²SCAN is typically 0 to 15% below the measured edge of absorption, by our tests."], "caution": "Some of these results are doubtful; see the notes after them.", "structure": {"cell": {"a": 7.493, "b": 7.483, "c": 9.146, "alpha": 69.63, "beta": 77.48, "gamma": 86.48}, "sites": [["Rb", "2i", 0.0822, 0.221, 0.127], ["Rb", "2i", 0.1833, 0.3296, 0.6263], ["W", "2i", 0.4322, 0.7387, 0.7593], ["As", "2i", 0.3221, 0.8381, 0.4107], ["As", "2i", 0.3326, 0.6832, 0.138], ["O", "2i", 0.1188, 0.7396, 0.4793], ["O", "2i", 0.1313, 0.7753, 0.1205], ["O", "2i", 0.2753, 0.5499, 0.8513], ["O", "2i", 0.2874, 0.9318, 0.7255], ["O", "2i", 0.3306, 0.0765, 0.3465], ["O", "2i", 0.3348, 0.4463, 0.2347], ["O", "2i", 0.4446, 0.7812, 0.2441], ["O", "2i", 0.4648, 0.7319, 0.5393], ["O", "2i", 0.4876, 0.7467, 0.9598]], "relaxed_in": "r²SCAN", "starting_structure": "a guess, made by putting other elements into another crystal's structure, and relaxing or resizing it with learned potentials"}, "values": {"sites": {"Rb1": {"Vzz_1e21_V_per_m2": -4.83, "asymmetry": 0.77, "isotope": "87Rb", "quadrupole_coupling_size_MHz": 15.6, "highest_NQR_line_MHz": 8.53}, "Rb2": {"Vzz_1e21_V_per_m2": -3.73, "asymmetry": 0.86, "isotope": "87Rb", "quadrupole_coupling_size_MHz": 12.0, "highest_NQR_line_MHz": 6.72}, "W": {"Vzz_1e21_V_per_m2": -19.0, "asymmetry": 0.89}, "As1": {"Vzz_1e21_V_per_m2": -13.8, "asymmetry": 0.74, "Vzz_axis": "at 20° to its shortest bond (to O)", "isotope": "75As", "quadrupole_coupling_size_MHz": 103, "highest_NQR_line_MHz": 56.3}, "As2": {"Vzz_1e21_V_per_m2": -12.7, "asymmetry": 0.67, "Vzz_axis": "at 18° to its shortest bond (to O)", "isotope": "75As", "quadrupole_coupling_size_MHz": 95.5, "highest_NQR_line_MHz": 51.2}, "O1": {"Vzz_1e21_V_per_m2": 14.3, "asymmetry": 0.11, "isotope": "17O", "quadrupole_coupling_size_MHz": 8.88, "highest_NQR_line_MHz": 2.66}, "O2": {"Vzz_1e21_V_per_m2": 14.6, "asymmetry": 0.13, "isotope": "17O", "quadrupole_coupling_size_MHz": 9.02, "highest_NQR_line_MHz": 2.7}, "O3": {"Vzz_1e21_V_per_m2": 4.76, "asymmetry": 0.37, "isotope": "17O", "quadrupole_coupling_size_MHz": 2.94, "highest_NQR_line_MHz": 0.861}, "O4": {"Vzz_1e21_V_per_m2": 5.06, "asymmetry": 0.38, "isotope": "17O", "quadrupole_coupling_size_MHz": 3.13, "highest_NQR_line_MHz": 0.915}, "O5": {"Vzz_1e21_V_per_m2": 13.7, "asymmetry": 0.1, "isotope": "17O", "quadrupole_coupling_size_MHz": 8.47, "highest_NQR_line_MHz": 2.54}, "O6": {"Vzz_1e21_V_per_m2": 13.4, "asymmetry": 0.12, "isotope": "17O", "quadrupole_coupling_size_MHz": 8.27, "highest_NQR_line_MHz": 2.47}, "O7": {"Vzz_1e21_V_per_m2": 13.5, "asymmetry": 0.82, "isotope": "17O", "quadrupole_coupling_size_MHz": 8.37, "highest_NQR_line_MHz": 2.28}, "O8": {"Vzz_1e21_V_per_m2": 12.4, "asymmetry": 0.35, "isotope": "17O", "quadrupole_coupling_size_MHz": 7.67, "highest_NQR_line_MHz": 2.25}, "O9": {"Vzz_1e21_V_per_m2": 12.6, "asymmetry": 0.42, "isotope": "17O", "quadrupole_coupling_size_MHz": 7.79, "highest_NQR_line_MHz": 2.26}}}, "ground_state": {"method": "r²SCAN", "program": "dft", "energy_above_hull_meV_per_atom": 0, "magnetic_order": "none"}, "notes_on_the_results": {"notes": ["By Löwdin's projections, As1's p orbital along the axis of Vzz holds 0.66 electrons, and the two across it 0.67 each on average; As2's p orbital along the axis of Vzz holds 0.66 electrons, and the two across it 0.67 each on average. These counts move charge from anions to cations, so they compare only between sites with like neighbours, and to about 0.03 electron. In our tests an imbalance of under 0.2 electron followed the gradient poorly.", "Where the asymmetry is near 1, Vzz's sign and axis say little.", "The remaining notes are on the crystal's structure and ground state.", "The crystal's relaxation moved far from the starting structure."]}, "run_times": {"this_property": ["r²SCAN single point with electric field gradients (28 atoms, 96 k-points): 31 s on 16 vCPUs (Intel Xeon).", "r²SCAN single point (28 atoms, 96 k-points): 46 s on 16 vCPUs (Intel Xeon).", "Together these used 21 vCPU-minutes."]}}